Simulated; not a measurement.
{"formula": "Ag2Ru2O7", "space_group": "C2/m", "property": "electronic permittivity and Born charges", "method": {"name": "HSE06 perturbation theory, with the ions held, on the structure from r²SCAN, in its magnetic order", "program": "dft", "known_error": "In our tests of HSE06 on 15 magnetic insulators, beside four in which it gave no value or didn't finish, the electronic permittivity was typically 6% from the measured one, and no crystal's mean error was much over 10%, except in two compounds of Eu, whose values were 20 and 51% too high, but no tested crystal had a moment on a 4d or 5d metal."}, "notes": ["The indices and the reflectance, at normal incidence, hold well below the gap and above the vibrations, and the polarisability is by Clausius and Mossotti's relation. A single permittivity is a mean over directions, and the single index and the reflectance follow from the mean electronic permittivity. The principal indices are listed lowest first, and the birefringence is their spread.", "Tensors have x along a and y in the plane of a and b, and a Born tensor is that of the atom at its site's listed position, with a row for each direction of the field. An element's sites are numbered in the structure's order.", "The structure's stability wasn't tested in HSE06.", "The remaining notes are on the crystal's structure and ground state.", "r²SCAN can choose the wrong magnetic order, or give one to a crystal that really has none."], "caution": "Some of these results are doubtful; see the notes after them.", "values": {"electronic_permittivity": 8.02, "refractive_index": 2.83, "principal_refractive_indices": [2.52, 2.634, 3.283], "birefringence": 0.762, "reflectance_below_the_gap": 0.229, "electronic_polarisability_Å3_per_formula_unit": 28.3, "electronic_permittivity_tensor": [[9.71, 0, -1.89], [0, 6.94, 0], [-1.89, 0, 7.42]], "born_charges_e": [{"site": "Ag", "mean": 1.24, "tensor": [[1.03, 0, -0.22], [0, 1.26, 0], [0, 0, 1.44]]}, {"site": "Ru", "mean": 5.13, "tensor": [[8.45, 0, -0.24], [0, 3.1, 0], [-1.45, 0, 3.84]]}, {"site": "O1", "mean": -3.72, "tensor": [[-8.7, 0, 2.68], [0, -0.48, 0], [3.82, 0, -1.98]]}, {"site": "O2", "mean": -1.96, "tensor": [[-3.49, 0, -1.73], [0, -0.3, 0], [-0.61, 0, -2.07]]}, {"site": "O3", "mean": -1.28, "tensor": [[-0.81, -0.73, 0.42], [-0.06, -1.91, 1.04], [0.08, 1.43, -1.11]]}]}, "structure": {"cell": {"a": 6.342, "b": 9.671, "c": 5.59, "beta": 99.81}, "sites": [["Ag", "4g", 0, 0.3124, 0], ["Ru", "4i", 0.2581, 0, 0.3872], ["O", "2c", 0, 0, 0.5], ["O", "4i", 0.4268, 0, 0.6894], ["O", "8j", 0.2261, 0.1532, 0.2147]], "relaxed_in": "r²SCAN", "starting_structure": "a calculated one from the Alexandria database"}, "ground_state": {"method": "r²SCAN", "program": "dft", "energy_above_hull_meV_per_atom": 40, "magnetic_order": "antiferromagnetic"}, "notes_on_the_results": {"notes": ["For one entry of the Born tensor of the site O1, r²SCAN gives −5.36 e and HSE06 gives −8.70 e. So large a difference is rare in our runs, and either calculation's Born charges may be far off, as may any figure that rests on them.", "Where the gap without exact exchange is narrow or closed, as it is here, HSE06's electronic permittivity can be far off.", "The remaining notes are on the crystal's structure and ground state.", "The crystal lies 40 meV per atom above another structure of this formula, one built by analogy with a form of Ag₂Ir₂O₇, in space group Fd-3m.", "Without a U, the gap in r²SCAN of a compound with moments on an open d shell can be several times too narrow.", "The ground state leaves out spin–orbit coupling, which is strong on Ru, and can change or remove the moments, and with them the order and any gap."]}, "run_times": {"this_property": ["HSE06 single point (22 atoms, 30 k-points, spin-polarised): 22 s on 16 vCPUs (AMD EPYC).", "HSE06 DFPT permittivity and Born charges with their ground state (22 atoms, 30 k-points, further k-points of its own for the field's response, spin-polarised): 11 min on 32 vCPUs (Intel Xeon).", "Together these used 6.1 vCPU-hours."]}}